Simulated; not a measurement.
{"formula": "Co4Ga", "space_group": "I4/m", "property": "surface energy and work function", "of": {"face": "(1 0 1)", "termination": "half a plane of Ga, with Co at 0.59 Å beneath it as cut"}, "method": {"name": "r²SCAN on a slab", "program": "dft", "known_error": "In our r²SCAN tests on four faces of Fe and Ni, work functions were 0.25 to 1.0 eV too low, and Fe's mean surface energy matched measurement; other magnets' are untested."}, "notes": ["The slab was started in the crystal's magnetic order, and no other was tried at the face.", "The surface stress is rough: in our test on one face of a metal, it went from 0.8 to 1.9 N/m with the mesh and the thickness.", "The moments are sizes, for each element's outermost atoms, however deep those lie. Each is within a sphere whose radius is about 0.4 of its atom's shortest bond, so a change in that bond at the face changes the value by that alone.", "The cut leaves half of one plane on each side, and a face that ends in a whole plane can have very different values.", "The cut breaks 37.4 Co–Co (2.45 to 2.57 Å) and 32.0 Co–Ga (2.52 to 2.55 Å) bonds per nm², for the two new faces together.", "The slab is bare and stoichiometric. A learned potential (PET-OMat) chose its cut and starting positions, from which r²SCAN relaxed it. A reconstruction may have been missed, and no other thickness was tried.", "The remaining notes are on the crystal's structure and ground state.", "r²SCAN puts the magnetic metals Cr, Fe and Co too low in energy beside many of their compounds, so one that has been made can seem unstable, most of all where that element is among its competing phases.", "r²SCAN can give a metal moments that are too large, or that the real one lacks, and can choose the wrong order."], "values": {"surface_energy_J_per_m2": 2.29, "work_function_eV": 4.56, "tensile_surface_stress_averaged_over_directions_N_per_m": 2.2, "outer_atoms_move_out_from_slab_middle_A": {"Ga": -0.08}, "moment_within_spheres_of_topmost_atoms_μB": {"Co": 1.96}, "their_moment_within_spheres_in_the_crystal_μB": {"Co": 1.78}}, "structure": {"cell": {"a": 5.612, "c": 3.616}, "sites": [["Co", "8h", 0.1959, 0.4032, 0], ["Ga", "2a", 0, 0, 0]], "relaxed_in": "r²SCAN", "starting_structure": "a guess, made by putting other elements into a known structure and scaling its cell", "slab": {"atoms": 40, "thickness_A": 12.2, "surface_cell": {"a": 4.36, "b": 8.72, "gamma": 99.9}}}, "ground_state": {"method": "r²SCAN", "program": "dft", "energy_above_hull_meV_per_atom": 44, "magnetic_order": "ferromagnetic"}, "notes_on_the_results": {"notes": ["Another cut of this face gives 2.3 J/m², as the mean of its two sides."]}, "run_times": {"this_property": ["The learned potential PET-OMat, first guess at the structure, which DFT may not use (5 atoms): 8 s on 4 vCPUs (AMD EPYC).", "The learned potential PET-OMat, screening and relaxations of candidate slabs, 3 runs (at most 96 atoms): from 23 s (1 face) to 2.1 min (15 faces) on 16 vCPUs, summing to 3.1 min.", "r²SCAN relaxation in a fixed cell, 5 runs (spin-polarised, cell with vacuum): from 61 s (15 atoms, 100 k-points, 6 steps) to 3.2 min (40 atoms, 45 k-points, 4 steps) on 16 vCPUs (AMD EPYC), summing to 11 min.", "r²SCAN single point, 10 runs (spin-polarised): from 39 s (5 atoms, 3,744 k-points) to 3.9 min (40 atoms, 91 k-points, cell with vacuum) on 16 vCPUs (AMD EPYC), summing to 18 min.", "Together these used 8.5 vCPU-hours.", "These runs were for 5 cuts of its faces together."]}}